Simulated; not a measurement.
{"formula": "AgMg2GeTe4", "space_group": "I-42m", "property": "orbital make-up of the electronic states", "method": {"name": "r²SCAN+rVV10, with Löwdin's projections of the states", "program": "our DFT code", "known_error": "In our tests on 61 crystals, our DFT code and VASP agreed within 0.05 eV on a centre and 1 point on a share nine times in ten, but another choice of orbitals often changes a share by 10 to 60% of itself, and typically moves a centre by 0.1 eV, or by 0.3 for an early metal's d and 0.7 for a metal's p."}, "notes": ["Our DFT code projects the states on free atoms' orbitals, made orthogonal by Löwdin's method, and our own script averages over energy, so counts and shares are approximate.", "A shell's centre is the mean energy of the middle 80% of its filled states, over all its element's atoms, and its marks are the means around their 10% and 90% points. Its count includes its share of the bonds, so a formally empty shell has one too.", "Energies are from the Fermi level, and states are counted down to −12 eV, or −17 for Ge 4s, Ge 4p, Te 5s and Te 5p. A shell may have gaps between its marks, so its centre is a mean and needn't be a level. Weight in a distant band can pull a mark far out, and the centre too.", "Densities of states are of both spins, and are converged to about 5%, except beside narrow peaks and in dips. Those at the Fermi level are averaged over about 0.1 eV, so beside a steep edge they take in its tail.", "The rest of the states lies in shells that aren't named, such as most elements' outer s, or in no orbital, as between the atoms. Most metals' empty p shells aren't projected on, so their neighbours' counts and shares take in part of that weight.", "These states are calculated without spin–orbit coupling, which would split Te 5p."], "values": {"filled_shells": {"Ag 4d": {"electrons_per_atom": 9.9, "centre_eV": -4.4, "lower_mark_eV": -4.9, "upper_mark_eV": -2.6}, "Ge 4s": {"electrons_per_atom": 1.7, "centre_eV": -8.51, "lower_mark_eV": -12.4, "upper_mark_eV": -1.4}, "Ge 4p": {"electrons_per_atom": 2.2, "centre_eV": null, "lower_mark_eV": null, "upper_mark_eV": -2.6}, "Te 5s": {"electrons_per_atom": 1.8, "centre_eV": -11.67, "lower_mark_eV": -12.4, "upper_mark_eV": -9.0}, "Te 5p": {"electrons_per_atom": 4.8, "centre_eV": -3.03, "lower_mark_eV": -5.0, "upper_mark_eV": -1.4}}, "states_at_the_fermi_level_per_eV_per_atom": 0.5, "mean_states_per_eV_per_atom_in_ranges_from_the_fermi_level": {"−1.5 to 0 eV": 0.27, "−0.3 to 0 eV": 0.39, "0 to 0.3 eV": 0.4, "0 to 1.5 eV": 0.09}, "shares_at_the_fermi_level_percent": {"Te 5p": 67, "Ge 4s": 21, "Ag 4d": 3, "Te 5s": 2, "Ge 4p": 1, "the rest": 6}, "states_at_the_fermi_level_per_eV_per_atom_of_its_element": {"Ag 4d": 0.1, "Ge 4s": 0.84, "Ge 4p": 0.044, "Te 5s": 0.02, "Te 5p": 0.68}}, "structure": {"cell": {"a": 6.487, "c": 12.469}, "sites": [["Ag", "2a", 0, 0, 0], ["Mg", "4d", 0, 0.5, 0.25], ["Ge", "2b", 0, 0, 0.5], ["Te", "8i", 0.2482, 0.2482, 0.3765]], "relaxed_in": "r²SCAN+rVV10", "starting_structure": "a calculated one from the Alexandria database"}, "ground_state": {"method": "r²SCAN+rVV10", "program": "our DFT code", "energy_above_hull_meV_per_atom": 96, "magnetic_order": "none"}, "notes_on_the_results": {"notes": ["Part of Ge 4p lies far down, among the s bands, which pull its lower mark down to −11.6 eV, and can pull its centre too, which comes out at −4.64 eV, so neither is given as a value.", "Within 1.5 eV of the Fermi level the density of states, per eV and atom and averaged over about 0.1 eV, is highest (1.03) at −1.40 eV. It stays above half of that from −1.78 to −1.23 eV, which reaches beyond those 1.5 eV. Unaveraged, it is under 0.002, as in a gap or a very light band, from about +0.38 to +1.23 eV."]}, "run_times": {"this_property": ["Our DFT code, r²SCAN+rVV10 single point with density of states (8 atoms, 6×6×6 k-mesh, 12×12×12 k-mesh for the density of states): 40 s on 16 vCPUs (AMD EPYC)."]}}